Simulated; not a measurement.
{"formula": "BaMnAsO6", "space_group": "P312", "property": "Bader charges", "method": {"name": "r²SCAN+U (U = 1.7 eV on Mn), with Bader's analysis of the density", "program": "our DFT code", "known_error": "In our tests on over 100 crystals, our DFT code's and VASP's mean charges of an element differed by 0.01 e in the median, and by about 0.3 e at most, in perchlorates, where our DFT code's match a calculation with all the electrons."}, "notes": ["A Bader charge is not an oxidation state: in a salt it's usually smaller, and in an alloy it also counts how the atoms share the space.", "Our own script averages the atoms' charges, and gives any maximum of the density on a bond between two like atoms of a non-metal or metalloid to those atoms.", "Electrons between the atoms, as in an electride, count as an atom's unless the density has a maximum there.", "The remaining notes are on the crystal's structure and ground state.", "r²SCAN+U can choose the wrong magnetic order, or give one to a crystal that really has none."], "caution": "The crystal's structure or ground state is in some doubt; see the notes after the results.", "structure": {"cell": {"a": 4.936, "c": 5.832}, "sites": [["Ba", "1a", 0, 0, 0], ["Mn", "1d", "1/3", "2/3", 0.5], ["As", "1f", "2/3", "1/3", 0.5], ["O", "6l", 0.394, 0.0072, 0.3193]], "relaxed_in": "r²SCAN+U (U = 1.7 eV on Mn)", "starting_structure": "a calculated one from the Alexandria database"}, "values": {"mean_charges_e": {"Ba": 1.71, "Mn": 2.03, "As": 2.88, "O": -1.1}, "mean_basin_volumes_Å3": {"Ba": 25.6, "Mn": 6.5, "As": 5.9, "O": 14.1}}, "ground_state": {"method": "r²SCAN+U", "program": "our DFT code", "energy_above_hull_meV_per_atom": 121, "magnetic_order": "ferromagnetic"}, "notes_on_the_results": {"notes": ["The remaining notes are on the crystal's structure and ground state.", "The Mn ions lie on a symmetry axis and, by a rough count from the net moment, may have their d level partly filled, and no run started from a Jahn–Teller distortion that alternates from ion to ion. So r²SCAN+U could have missed a gap that needs such a distortion, or an order of the orbitals or charges.", "The crystal comes out as a metal with its U, which suits insulators: a U favours moments, and an order of charges or orbitals that would open a gap can be missed."]}, "run_times": {"this_property": ["Our DFT code, r²SCAN+U single point with Bader charges (9 atoms, 10×10×10 k-mesh, spin-polarised): 34 s on 16 vCPUs (AMD EPYC)."]}}